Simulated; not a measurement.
{"formula": "Tl2PbS2", "space_group": "P-3m1", "property": "optical response and colour of a metal", "method": {"name": "r²SCAN+rVV10", "program": "dft", "known_error": "In our tests on 21 metals, its reflectance near 633 nm missed the measured one by 4 percentage points in the median, but by 19 to 28 in copper, TiN and AuAl₂, and in an earlier test by 38 in VN."}, "notes": ["The spectrum is that of independent particles, without local fields or spin–orbit coupling. The free electrons' damping isn't calculated, but taken as 0.1 eV. The transitions between bands are smeared by 0.1 eV, and their lifetimes, which would smooth peaks and dips, are left out.", "A reflectance is a flat surface's at normal incidence, and the colour is that of its mirror reflection in daylight. They and ε are means over polarisations. The film is free-standing and has that mean ε, and the sunlight is AM1.5G. The sphere is far smaller than the wavelength, and a value for a range is a mean over photon energy.", "Local fields would change ε most for light polarised perpendicular to its layers."], "caution": "Some of these results are doubtful; see the notes after them.", "structure": {"cell": {"a": 4.147, "c": 9.602}, "sites": [["Tl", "2d", "1/3", "2/3", 0.3543], ["Pb", "1a", 0, 0, 0], ["S", "2d", "1/3", "2/3", 0.8198]], "relaxed_in": "r²SCAN+rVV10", "starting_structure": "a calculated one from the Open Quantum Materials Database"}, "values": {"unscreened_plasma_energy_of_free_electrons_eV": null, "polarisation_of_plasmon_and_onset": "none, as they are those of the mean ε", "lowest_plasmon_eV": null, "interband_onset_eV": 1.16, "reflectance_percent": {"450 nm": 46, "550 nm": 42, "633 nm": 42, "650 nm": 41}, "permittivity_at_633_nm": {"ε1": 19, "ε2": 7.7}, "interband_ε2": {"0.5 eV": 0.01, "0.75 eV": 0.31, "1 eV": 0.43, "1.25 eV": 2.3, "1.5 eV": 3.4, "2 eV": 8.5, "3 eV": 15, "5 eV": 8.3}, "colour_CIELAB": {"L*": 71, "a*": 0, "b*": -4, "C*": 4}, "sunlight_absorbed_by_an_opaque_piece_percent": 61, "daylight_through_a_10_nm_film_percent": 30, "width_of_hyperbolic_range_eV": 0.0, "absorption_of_a_small_sphere_in_water_um2_per_um3": {"400 to 700 nm": 7.1, "700 to 1350 nm": 0.88}, "mean_interband_ε2_from_800_to_2500_nm": 1.3}, "ground_state": {"method": "r²SCAN+rVV10", "program": "dft", "energy_above_hull_meV_per_atom": 6, "magnetic_order": "none"}, "notes_on_the_results": {"notes": ["In this method it is a semimetal, whose few free carriers depend on how the Fermi level is smeared. Their plasma energy comes out about 0.2 eV, which is too rough to count as a value, and the plasmon gets none either.", "Up to 8 eV, the mean ε₂ of the transitions between bands has local peaks of 18 at 2.7 eV, 19 at 3.6 eV and 3.9 at 7.2 eV. It first reaches 1 at 1.16 eV.", "At 633 nm, depending on the polarisation, it reflects 40% across c and 45% along c, a contrast of 4 points by the unrounded values.", "The absorption of a small sphere of it in water has no strong, clear peak between 0.5 and 5 eV, but rises to 64 μm² per μm³ by 5 eV. The sphere's plasmon needs ε₁ near −3.5 and a small ε₂.", "From 3.63 eV to 3.96 eV, ε₁ is negative for one polarisation and positive for another, and that is the widest of several such stretches. But to count as hyperbolic it has to be larger in size than ε₂ in both, and no such range is 0.05 eV wide. Within that stretch it comes nearest at 3.85 eV, where ε is 3.3 + 19i across c and −2.9 + 17i along c.", "The remaining notes are on the crystal's structure and ground state.", "The ground state's bands, in r²SCAN+rVV10, touch or overlap only slightly, and that functional can close a real gap."]}, "run_times": {"this_property": ["r²SCAN+rVV10 single point with independent-particle optics (5 atoms, 243 k-points, 66 bands, k·p interpolation between the k-points): 34 s on 4 vCPUs (Intel Xeon)."]}}